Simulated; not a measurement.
{"formula": "Mg2P2O7", "space_group": "C2/m", "property": "large polarons", "method": {"name": "r²SCAN, by Fröhlich's model and Feynman's solution of it, from the band masses, the Born charges and the vibrations at Γ", "program": "dft", "known_error": "In our tests on six simple semiconductors and halides, the electrons' coupling lay within 20% of the value that follows from measurements in five (listed by Devreese, arXiv:cond-mat/0004497) and was half of it in CuCl (whose measured phonon we took from memory), and holes, edges of d or f bands and compounds of Pb, Bi or Po weren't tested."}, "notes": ["Masses are in electron masses, at the polar phonons' energy from each band edge, and α is the Fröhlich coupling. The model leaves out short-range forces, which can trap a carrier whatever its α.", "Here k is in the reciprocal vectors of the cell that is given.", "The remaining notes are on the crystal's structure and ground state.", "The gap in r²SCAN is typically 20 to 30% too narrow, by our tests."], "caution": "Some of these results are doubtful; see the notes after them.", "structure": {"cell": {"a": 6.462, "b": 8.288, "c": 4.507, "beta": 103.66}, "sites": [["Mg", "4g", 0, 0.3121, 0], ["P", "4i", 0.2198, 0, 0.4065], ["O", "2c", 0, 0, 0.5], ["O", "4i", 0.3811, 0, 0.7131], ["O", "8j", 0.2264, 0.1524, 0.2203]], "relaxed_in": "r²SCAN", "starting_structure": "a calculated one from the Materials Project"}, "values": {"electron_frohlich_coupling": 2.58, "electron_polaron_binding_meV": 191, "electron_polaron_mass_m_e": 0.79, "hole_frohlich_coupling": 6.16, "hole_polaron_binding_meV": null, "hole_polaron_mass_m_e": null, "mean_longitudinal_polar_phonon_meV": 72}, "ground_state": {"method": "r²SCAN", "program": "dft", "energy_above_hull_meV_per_atom": 0, "magnetic_order": "none"}, "notes_on_the_results": {"notes": ["ε∞ is 2.63 and ε₀ is 8.29, and 1/ε∞ − 1/ε₀, as a mean over directions, is 0.255. The longitudinal polar modes that screen most lie between 31 and 153 meV. One mean stands for them only roughly.", "Electrons, at Γ: the conductivity mass is 0.47, and α uses ⟨√m⟩² = 0.47. Summed over the polar modes, α is 2.58, and with a mean phonon of 72 meV the length √(ħ/2mω) is 10.6 Å. The polaron is bound by 191 meV, and its mass is 0.79.", "Holes, at the zone-boundary point k = (0, 0, 0.5): the conductivity mass is 2.4, and α uses ⟨√m⟩² = 2.7. Summed over the polar modes, α is 6.16, and with a mean phonon of 73 meV the length √(ħ/2mω) is 4.4 Å. The polaron is bound by 505 meV, and its mass is 40. With the band's anisotropy, the coupling is taken to add to the polaron's mass as α = 7.18 would in a round band. By direction and band, the masses run from about 1.6 to 9.1 or more, so one mass stands for them only roughly. The polaron's binding and mass count as no value, since so strongly coupled a carrier may well trap itself and hop, which a large polaron's model doesn't describe."]}, "run_times": {"this_property": ["r²SCAN DFPT Γ-point phonons, permittivity and Born charges with their ground state (11 atoms, 80 k-points, 80-point k-mesh for the density and further k-points of its own for the field's response): 13 s on 16 vCPUs (AMD EPYC).", "r²SCAN single point with band energies, 2 runs (11 atoms, 80 k-points, bands at 105 k-points): 9 to 10 s each on 4 vCPUs (AMD EPYC).", "Together these used 4.7 vCPU-minutes."]}}